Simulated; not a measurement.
{"formula": "NbVO4", "space_group": "C2/m", "property": "altermagnetism and spin splitting", "method": {"name": "r²SCAN+U (U = 1 eV on V)", "program": "dft", "known_error": "Its classing of a given order agreed with a second analysis for all 137 antiferromagnets in our tests, so it is as sure as the calculated order and structure."}, "notes": ["In the calculated order, spins are opposed in half of the V–V pairs at 3.11 Å and in all at 3.83 Å. The real crystal's pattern can be another.", "The remaining notes are on the crystal's structure and ground state.", "In our tests on oxides, the gap in r²SCAN with a U missed measured ones by 0.5 eV on average, and was about as often too wide as too narrow.", "r²SCAN+U can choose the wrong magnetic order, or give one to a crystal that really has none."], "structure": {"cell": {"a": 12.576, "b": 3.825, "c": 6.707, "beta": 107.75}, "sites": [["Nb", "4i", 0.1028, 0, 0.229], ["V", "4i", 0.1998, 0, 0.812], ["O", "4i", 0.0537, 0, 0.8631], ["O", "4i", 0.1398, 0, 0.5104], ["O", "4i", 0.2559, 0, 0.1423], ["O", "4i", 0.3646, 0, 0.7974]], "relaxed_in": "r²SCAN+U (U = 1 eV on V)", "starting_structure": "a calculated one from the Alexandria database"}, "values": {"is_altermagnet": false, "largest_spin_moment_within_a_sphere_μB": 1.47}, "ground_state": {"method": "r²SCAN+U", "program": "dft", "energy_above_hull_meV_per_atom": 0, "magnetic_order": "antiferromagnetic"}, "notes_on_the_results": {"notes": ["It isn't an altermagnet, since a translation takes one spin's atoms to the other's, which makes the two spins' bands the same at every k-point. None of the orders that were searched is one."]}}